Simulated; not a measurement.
{"formula": "CaIrO3", "space_group": "Pnma", "property": "surface energy and work function", "of": {"face": "(1 0 0)", "termination": "2 O, with Ca at 0.74 Å beneath it as cut"}, "method": {"name": "r²SCAN on a slab", "program": "dft", "known_error": "In our r²SCAN tests on four faces of Fe and Ni, work functions were 0.25 to 1.0 eV too low, and Fe's mean surface energy matched measurement; other magnets' are untested."}, "notes": ["The slab was started in the crystal's magnetic order, and no other was tried at the face.", "The surface stress is rough: in our test on one face of a metal, it went from 0.8 to 1.9 N/m with the mesh and the thickness.", "The moments are sizes, for each element's outermost atoms, however deep those lie. Each is within a sphere whose radius is about 0.4 of its atom's shortest bond, so a change in that bond at the face changes the value by that alone.", "The cut breaks 14.8 Ca–O (2.32 to 2.54 Å) and 9.9 Ir–O (2.02 Å) bonds per nm², for the two new faces together.", "The slab is bare and stoichiometric. A learned potential (PET-OMat) chose its cut and starting positions, from which r²SCAN relaxed it. A reconstruction may have been missed, and no other thickness was tried.", "The values leave out spin–orbit coupling.", "The remaining notes are on the crystal's structure and ground state.", "A real form can lie above another if it is made at high pressure or temperature. DFT can also misrank two forms, as r²SCAN puts rutile above anatase, and hcp Co above bcc.", "Without a U, r²SCAN can turn an insulating oxide or halide with moments into a metal.", "r²SCAN can give a metal moments that are too large, or that the real one lacks, and can choose the wrong order."], "caution": "The crystal's structure or ground state is in some doubt; see the notes after the results.", "structure": {"cell": {"a": 5.632, "b": 7.657, "c": 5.296}, "sites": [["Ca", "4c", 0.0653, 0.25, 0.4798], ["Ir", "4a", 0, 0, 0], ["O", "4c", 0.4593, 0.25, 0.6082], ["O", "8d", 0.1965, 0.5532, 0.69]], "relaxed_in": "r²SCAN", "starting_structure": "a calculated one from the Materials Project", "slab": {"atoms": 40, "thickness_A": 11.3, "surface_cell": {"a": 5.3, "b": 7.66, "gamma": 90.0}}}, "values": {"surface_energy_J_per_m2": 1.54, "work_function_eV": 4.98, "tensile_surface_stress_averaged_over_directions_N_per_m": 2.2, "outer_atoms_move_out_from_slab_middle_A": {"O": 0.06}, "moment_within_spheres_of_topmost_atoms_μB": {"Ir": 0.42}, "their_moment_within_spheres_in_the_crystal_μB": {"Ir": 0.46}}, "ground_state": {"method": "r²SCAN", "program": "dft", "energy_above_hull_meV_per_atom": 39, "magnetic_order": "ferromagnetic"}, "notes_on_the_results": {"notes": ["The remaining notes are on the crystal's structure and ground state.", "The crystal lies 39 meV per atom above another structure of this formula, a measured one (COD 9010357) in space group Cmcm.", "The moments vanish in a run with spin–orbit coupling, so the magnetic order that is given may exist only without it."]}, "run_times": {"this_property": ["The learned potential PET-OMat, first guess at the structure, which DFT may not use (20 atoms): 11 s on 4 vCPUs (Intel Xeon).", "The learned potential PET-OMat, screening and relaxations of candidate slabs, 4 runs: from 1.7 min (at most 96 atoms, 1 face) to 6.0 min (at most 96 atoms, 11 faces) on 16 vCPUs (AMD EPYC), summing to 15 min.", "r²SCAN relaxation in a fixed cell, 4 runs (40 atoms, spin-polarised, cell with vacuum): from 2.4 min (35 k-points, 7 steps) to 3.3 min (35 k-points, 8 steps) on 16 vCPUs (AMD EPYC), summing to 11 min.", "r²SCAN single point, 5 runs (spin-polarised): from 45 s (20 atoms, 1,040 k-points) to 3.4 min (40 atoms, 88 k-points, cell with vacuum) on 16 vCPUs (AMD EPYC), summing to 11 min.", "r²SCAN single point (20 atoms, 990 k-points, spin-polarised): 4 s on one H100 GPU.", "Together these used 9.9 vCPU-hours and 4 s of an H100.", "These runs were for 3 cuts of its faces together."]}}